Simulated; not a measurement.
{"material": "amorphous Si₃₇Ge₁₀Te₅₃", "nominal_atomic_percent": {"Ge": 10.0, "Si": 37.0, "Te": 53.0}, "how_its_cells_were_made": "A learned potential (a NEP) cooled 6 melts of about 100 atoms (starting temperature 1200 K) at 0.7 K/ps, under 0.3 GPa, and another, PET-MAD, annealed them. VASP, in r²SCAN+rVV10 without spin, then relaxed each glass's atoms and volume at 0 K. The melts were cooled under a load, which was chosen to bring six trial glasses near their measured densities. So fast a quench leaves more disorder than a real glass has, and the composition may really crystallise or unmix.", "cell": "Number 6 of 6. One cell's values scatter about the glass's.", "atoms_in_the_cell": {"Ge": 10, "Si": 37, "Te": 53}, "structure": {"method": "A learned potential's quench, last relaxed in r²SCAN+rVV10 by our DFT code.", "cubic_cell_side_angstrom": 14.82, "positions_angstrom": {"Ge": [[1.63, 2.8, 14.0], [9.72, 10.09, 13.17], [1.26, 0.47, 2.58], [2.25, 6.68, 0.95], [10.66, 9.37, 9.66], [10.22, 4.07, 9.96], [10.23, 3.32, 0.42], [3.22, 5.64, 9.96], [1.35, 2.62, 9.5], [7.78, 2.92, 14.77]], "Si": [[14.1, 3.31, 10.61], [3.19, 13.86, 10.25], [1.54, 3.74, 7.33], [6.02, 2.99, 4.64], [3.18, 14.09, 1.73], [12.85, 9.2, 3.99], [11.95, 11.95, 12.1], [2.73, 3.4, 3.35], [3.01, 11.75, 9.17], [11.22, 10.31, 5.27], [8.11, 6.5, 13.93], [4.92, 2.78, 2.62], [6.09, 4.15, 1.16], [1.08, 2.73, 1.79], [1.37, 0.37, 4.98], [2.04, 13.79, 12.36], [2.41, 2.44, 5.55], [6.39, 5.31, 12.73], [5.1, 11.33, 8.28], [5.12, 0.63, 1.72], [4.9, 14.52, 6.22], [9.56, 13.34, 14.76], [7.23, 0.68, 0.61], [1.94, 10.28, 10.67], [7.44, 5.45, 2.55], [6.05, 13.42, 7.95], [7.77, 10.44, 6.58], [0.81, 11.84, 12.02], [3.4, 13.71, 14.24], [14.59, 5.85, 3.45], [0.98, 6.6, 10.26], [13.97, 5.28, 9.39], [4.64, 2.04, 6.27], [2.86, 13.46, 5.61], [13.45, 13.02, 3.89], [2.98, 10.2, 14.25], [8.17, 2.36, 7.54]], "Te": [[13.9, 14.2, 1.71], [9.15, 10.98, 0.72], [3.41, 8.94, 1.54], [11.78, 13.88, 13.7], [13.88, 14.62, 5.81], [9.35, 0.03, 1.92], [4.31, 1.23, 14.0], [6.43, 10.33, 10.16], [6.25, 14.02, 4.11], [0.41, 8.84, 9.28], [8.0, 8.4, 12.32], [9.75, 4.27, 7.25], [13.91, 4.21, 7.06], [0.6, 6.68, 12.75], [8.07, 1.5, 5.01], [10.38, 5.56, 13.71], [3.33, 8.78, 12.17], [13.74, 12.58, 10.48], [0.28, 0.68, 12.9], [3.1, 5.74, 7.34], [9.66, 4.34, 2.87], [7.24, 3.05, 12.21], [2.4, 5.96, 3.67], [8.97, 0.74, 9.19], [12.0, 10.61, 7.63], [5.7, 6.41, 10.52], [14.11, 7.0, 1.22], [14.77, 10.83, 3.76], [9.01, 9.18, 4.76], [0.56, 10.95, 14.38], [3.34, 3.25, 10.98], [1.53, 0.16, 8.68], [5.83, 3.15, 8.2], [5.3, 9.99, 6.17], [13.6, 7.19, 5.35], [7.46, 7.65, 1.28], [7.63, 14.13, 13.34], [8.14, 8.8, 8.52], [13.92, 3.43, 3.33], [14.05, 4.19, 13.03], [5.64, 14.54, 10.18], [4.38, 5.12, 14.35], [12.03, 2.0, 10.25], [9.61, 11.79, 11.08], [11.8, 6.36, 9.96], [10.99, 12.53, 4.11], [3.69, 12.24, 3.46], [1.65, 11.68, 7.0], [5.0, 11.77, 14.03], [6.39, 5.49, 4.88], [8.46, 12.83, 7.43], [12.26, 9.59, 12.96], [11.74, 8.31, 1.92]]}}, "density": {"method": "The volume that VASP's r²SCAN+rVV10 gave after the learned potential's quench.", "known_error": "It was about 4% under the measured density in 32 chalcogenide glasses and films.", "g_per_cm3": 4.35}, "thermal_conductivity": {"method": "Calculated by the harmonic theory of Allen and Feldman, in r²SCAN+rVV10 without spin, by our plane-wave PAW DFT code. That relaxed the cell's atoms again at its volume, to 0.003 eV/Å, and found its force constants by perturbation theory, at 300 eV and Γ. They were interpolated to 4×4×4 wavevectors, with the long-ranged forces of the Born charges. A mode's diffusivity sums its couplings to the others by the heat flux, and we gave that sum's delta function a Gaussian's standard deviation of 0.4 meV, which is four spacings of the lower half of the modes. The modes have Bose–Einstein statistics, and the structure is frozen at every temperature. Anharmonicity, the long free paths of sound waves, any electrons' heat and a film's interfaces are left out.", "known_error": "It usually reads low, and it failed its check on changes. For about 35 chalcogenide glasses and films at room temperature, it gave a median of about 0.75 of the measured value, and 0.6 to 1.15 for eight in ten. Most bulk selenides read about 0.7, as did Ge₂Sb₂Te₅, the best-measured film, while one laboratory's films and two Te-rich glasses mostly read high. It followed the changes among bulk Ge–Ga–Se glasses, but among like tellurides it did worse than assuming none. Other temperatures are unchecked, and many such glasses soften or crystallise below 600 K.", "at_300_k_w_per_m_k": 0.128, "along_x_y_and_z_at_300_k_w_per_m_k": [0.115, 0.131, 0.139], "by_temperature_w_per_m_k": {"100 K": 0.112, "150 K": 0.121, "200 K": 0.125, "250 K": 0.127, "300 K": 0.128, "400 K": 0.13, "500 K": 0.131, "600 K": 0.131}}, "dielectric_response": {"method": "Perturbation theory in r²SCAN+rVV10 by our DFT code, on one shifted k-point, with the ions' part from the harmonic modes at Γ. One soft mode can dominate that part in a cell.", "known_error": "These weren't checked against measurements, and defect levels in a quenched cell's gap can inflate them. In 99 chalcogenide cells the electronic constant was a median 6% above that of a method in VASP, and the static one 9%. In this cell, the program warned that the k-points may be too few for this response.", "electronic_dielectric_constant": 10.8, "static_dielectric_constant": 15.0, "mean_born_charges_e": {"Ge": 1.64, "Si": 1.16, "Te": -1.12}}, "run_times": ["r²SCAN+rVV10 relaxation, perturbation theory with a field and Allen–Feldman sums in our DFT code (100 atoms): 902 s on 16 vCPUs (AMD EPYC)."]}